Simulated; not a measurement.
{"formula": "Ba2AuSn2", "space_group": "C2/m", "property": "plasma frequency and Fermi velocity", "method": {"name": "r²SCAN", "program": "The DFT code and BoltzTraP2 26.3.1", "known_error": "In our tests on 28 metals, its plasma frequencies missed the measured ones by 13% in the median and were mostly too high, most of all in the magnets Fe and FeSn, at 1.7 and 2.6 times the measured."}, "notes": ["BoltzTraP2 interpolated the bands from 447 irreducible k-points. The sums over the Fermi surface are at 300 K, without spin–orbit coupling. The plasma frequency is Drude's, unscreened. All electrons are taken to have one mean free path λ, which isn't calculated. Correlations that make electrons heavier are left out."], "values": {"plasma_frequency_eV": 1.92, "rms_fermi_velocity_1e5_m_per_s": 2.73, "resistivity_times_mean_free_path_1e-16_ohm_m2": 40.4, "lowest_plasma_frequency_eV": 1.29, "highest_plasma_frequency_eV": 2.53, "resistivity_times_mean_free_path_along_best_axis_1e-16_ohm_m2": 26.8, "resistivity_times_mean_free_path_along_worst_axis_1e-16_ohm_m2": 75.7}, "structure": {"cell": {"a": 12.775, "b": 4.86, "c": 12.581, "beta": 116.87}, "sites": [["Ba", "4i", 0.0985, 0, 0.3952], ["Ba", "4i", 0.2898, 0, 0.8513], ["Au", "4i", 0.44, 0, 0.1898], ["Sn", "4i", 0.0454, 0, 0.9161], ["Sn", "4i", 0.388, 0, 0.3876]], "relaxed_in": "r²SCAN", "starting_structure": "a calculated one from the Alexandria database"}, "ground_state": {"method": "r²SCAN", "program": "dft", "energy_above_hull_meV_per_atom": 36, "magnetic_order": "none"}, "notes_on_the_results": {"notes": ["The plasma frequency is 2.53 eV along b, 1.75 along [10−1] and 1.29 at 2° from [101], with a root mean square of 1.92. On their own k-mesh, these sums have 0.66 states per eV and atom at the Fermi level.", "The resistivity times λ is 26.8 × 10⁻¹⁶ Ω m² along b, 42.3 at 8° from [10−1] and 75.7 at 9° from [101], with a harmonic mean of 40.4."]}, "run_times": {"this_property": ["r²SCAN single point with band energies, 5 runs (10 atoms, 128 k-points): from 12 s (bands at 69 k-points) to 34 s (bands at 320 k-points) on 16 vCPUs (AMD EPYC), summing to 1.8 min.", "BoltzTraP2, band interpolation and Boltzmann transport, 3 runs (10 atoms, 6 bands): from 3 s (69 irreducible k-points) to 3 s (447 irreducible k-points) on 4 vCPUs (Intel Xeon), summing to 9 s.", "Together these used 29 vCPU-minutes."]}}